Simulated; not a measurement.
{"formula": "Ni3P", "space_group": "Cmcm", "property": "relaxed structure and formation energy", "method": {"name": "r²SCAN", "program": "dft", "known_error": "On compounds other than oxides and halides in our tests, it missed measured formation enthalpies by 0.06 eV per atom and volumes by 1.6% on average. Its competing phases and elements may have used any of our builds. Put on one zero, their energies agreed within 0.13 meV per atom in nine of ten, but about one magnetic run in fifty ended in another state."}, "notes": ["A learned potential took the relaxation's first steps, and DFT finished it. No distortion of lower symmetry was looked for, except any that an order of spins or orbitals brings, so the crystal may be unstable against one.", "The hull is built from a list of measured and predicted phases of these elements, in the same method. Most of those were relaxed by a learned potential and then loosely by DFT, which in a few left the potential's cell as it was.", "In our tests the cohesive energies of 22 transition metals missed by 0.4 eV per atom on average, and a compound carries its elements' errors in proportion.", "The states at the Fermi level are averaged over about 0.1 eV.", "A label such as Ni1 counts that element's sites, in the structure's order.", "The formation energy is relative to ferromagnetic fcc Ni and black P (measured enthalpies usually start from red P or else from white P, which lies higher)."], "values": {"formation_energy_eV_per_atom": -0.431, "energy_above_hull_meV_per_atom": 7, "cohesive_energy_eV_per_atom": 4.77, "band_gap_eV": 0.0, "states_at_fermi_level_per_eV_per_atom": 0.39, "unenhanced_sommerfeld_coefficient_mJ_per_K2_per_mol_of_atoms": 0.92, "density_g_per_cm3": 8.01, "volume_Å3_per_atom": 10.74, "magnetic_order": "none", "dimensions_of_bonding": 3, "is_polar": false, "nearest_neighbours_Å": {"Ni–P": 2.22}, "neighbours": {"Ni1": "3 P (2 at 2.30 and 1 at 2.32 Å) and 10 Ni (4 at 2.61, 2 at 2.65 and 4 at 2.72 Å)", "Ni2": "3 P (1 at 2.22 and 2 at 2.23 Å) and 9 Ni at 2.37 to 2.72 Å", "P": "9 Ni at 2.22 to 2.32 Å"}, "lowest_mixture_of_other_formulas": [{"formula": "Ni8P3", "space_group": "R-3c", "share_of_atoms": 0.917, "formation_energy_eV_per_atom": -0.46, "structure_is_from": "the Materials Project"}, {"formula": "Ni", "share_of_atoms": 0.083}], "energy_above_that_mixture_meV_per_atom": -10}, "measured": ["Measured on Ni3P (I-4): Sommerfeld coefficient 1.44 mJ/(K²·mol of atoms) (single crystal).", "Measured on Ni3P (I-4): band gap 0 eV (a metal, no gap).", "Measured on Ni3P (I-4): density 7.9 g/cm³ (pycnometry).", "Measured on Ni3P (Fe3P type, I-4): density 7.7 g/cm³ (298 K).", "Measured on Ni3P (I-4): formation enthalpy -200.2 kJ/mol (298 K, relative to white phosphorus).", "Measured on Ni3P (I-4): formation enthalpy -192 kJ/mol (give or take 0.021, interpolated from the trend with composition, by direct drop calorimetry).", "Measured on Ni3P (I-4): volume 10.98 Å³/atom (diffraction)."], "structure": {"cell": {"a": 3.353, "b": 7.785, "c": 6.58}, "sites": [["Ni", "4c", 0, 0.0567, 0.25], ["Ni", "8f", 0, 0.3563, 0.0588], ["P", "4c", 0, 0.7593, 0.25]], "relaxed_in": "r²SCAN", "before_relaxation": {"source": "a calculated one from the Alexandria database", "space_group": "Cmcm", "cell": {"a": 3.366, "b": 7.905, "c": 6.656}, "sites": [["Ni", "4c", 0, 0.057, 0.25], ["Ni", "8f", 0, 0.3566, 0.0587], ["P", "4c", 0, 0.7593, 0.25]]}}, "notes_on_the_results": {"notes": ["Through its 3 P, Ni1 shares edges with 2 Ni, and corners with 20 Ni (Ni–P–Ni 70 to 141°). Through its 3 P, Ni2 shares edges with 4 Ni, and corners with 16 Ni (Ni–P–Ni 70 to 141°).", "The crystal lies 7 meV per atom above another structure of this formula, a measured one (COD 9011823) in space group I-4. That structure has a formation energy of −0.438 eV per atom and 10.6 Å³ per atom, and is listed with 16 atoms in its primitive cell. On its own mesh of k-points, that structure's gap is zero in r²SCAN.", "No lower state came from starting with parallel spins."]}, "run_times": {"relaxation_and_ground_state": ["The learned potential PET-OMat, first guess at the structure, which DFT may not use (8 atoms): 10 s on 4 vCPUs (AMD EPYC).", "r²SCAN single point, 5 runs (8 atoms): from 8 s (432 k-points, light settings) to 15 s (120 k-points, spin-polarised) on 4 vCPUs, summing to 60 s.", "r²SCAN relaxation (8 atoms, 480 k-points, 6 steps): 6 s on 16 vCPUs (AMD EPYC).", "r²SCAN single point with band energies (8 atoms, 540 k-points, bands at 426 k-points): 8 s on 16 vCPUs (AMD EPYC).", "Together these used 8.4 vCPU-minutes."]}}